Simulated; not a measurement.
{"formula": "Y(CO3)(OH)", "space_group": "P2_12_12_1", "property": "orbital make-up of the electronic states", "method": {"name": "r²SCAN, with Löwdin's projections of the states", "program": "our DFT code", "known_error": "In our tests on 61 crystals, our DFT code and VASP agreed within 0.05 eV on a centre and 1 point on a share nine times in ten, but another choice of orbitals often changes a share by 10 to 60% of itself, and typically moves a centre by 0.1 eV, or by 0.3 for an early metal's d and 0.7 for a metal's p."}, "notes": ["Our DFT code projects the states on free atoms' orbitals, made orthogonal by Löwdin's method, and our own script averages over energy, so counts and shares are approximate.", "A shell's centre is the mean energy of the middle 80% of its filled states, over all its element's atoms, and its marks are the means around their 10% and 90% points. Its count includes its share of the bonds, so a formally empty shell has one too.", "What a shell has below the lowest energy that is counted, as in the 2s bands of N, O and F, is left out, so its count can be short.", "Energies are from the valence-band top, and states are counted down to −12 eV. A shell may have gaps between its marks, so its centre is a mean and needn't be a level. Weight in a distant band can pull a mark far out, and the centre too.", "The shares of the highest filled and the lowest empty state are means over any states that are degenerate with them. Those within 0.3 eV can differ, since a flatter band nearby can outweigh that state.", "The rest of the states lies in shells that aren't named, such as most elements' outer s, or in no orbital, as between the atoms. Most metals' empty p shells aren't projected on, so their neighbours' counts and shares take in part of that weight.", "The d shell of Y is wide enough to take in part of the neighbours' states, so its weight in the filled states can be too high.", "The remaining notes are on the crystal's structure and ground state.", "The gap in r²SCAN is typically 20 to 30% too narrow, by our tests."], "values": {"filled_shells": {"Y 4d": {"electrons_per_atom": 1.1, "centre_eV": -3.12, "lower_mark_eV": -6.9, "upper_mark_eV": -0.8}, "H 1s": {"electrons_per_atom": 0.3, "centre_eV": -4.67, "lower_mark_eV": -5.5, "upper_mark_eV": -3.6}, "C 2p": {"electrons_per_atom": 1.4, "centre_eV": -6.01, "lower_mark_eV": -6.7, "upper_mark_eV": -5.1}, "O 2p": {"electrons_per_atom": 4.8, "centre_eV": -2.81, "lower_mark_eV": -6.7, "upper_mark_eV": -0.6}}, "shares_within_0.3_eV_of_the_valence_band_top_percent": {"O 2p": 97, "Y 4d": 1, "the rest": 1}, "shares_within_0.3_eV_of_the_conduction_band_bottom_percent": {"C 2p": 40, "Y 4d": 31, "O 2p": 23, "the rest": 5}, "shares_of_the_highest_filled_state_percent": {"O 2p": 98, "Y 4d": 1, "the rest": 1}, "shares_of_the_lowest_empty_state_percent": {"Y 4d": 40, "C 2p": 37, "O 2p": 18, "H 1s": 1, "the rest": 4}}, "structure": {"cell": {"a": 4.807, "b": 6.979, "c": 8.497}, "sites": [["Y", "4a", 0.0187, 0.1189, 0.1642], ["H", "4a", 0.1223, 0.2547, 0.4659], ["C", "4a", 0.0062, 0.0473, 0.8314], ["O", "4a", -0.0025, 0.2988, 0.3839], ["O", "4a", 0.0244, 0.4457, 0.7919], ["O", "4a", 0.2029, 0.6095, 0.5901], ["O", "4a", 0.2472, 0.9196, 0.3833]], "relaxed_in": "r²SCAN", "starting_structure": "a calculated one from the Alexandria database"}, "ground_state": {"method": "r²SCAN", "program": "our DFT code", "energy_above_hull_meV_per_atom": 0, "magnetic_order": "none"}, "run_times": {"this_property": ["Our DFT code, r²SCAN single point with density of states (28 atoms, 60 k-points, 672-point k-mesh for the density of states): 44 s on 16 vCPUs (AMD EPYC)."]}}